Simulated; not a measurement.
{"material": "amorphous SiO₂/largely crystalline HfO₂ with an oxide layer of 50% Pr and 50% Ti, at 3.6×10¹⁴ cations/cm²", "family": "thinner and thicker dipole layers between amorphous silica and largely crystalline hafnia", "design": {"dopant": "Pr", "codopant": "Ti", "share": 50, "cations": 4}, "added_cations_1e14_per_cm2": {"Pr": 1.81, "Ti": 1.81}, "method": "Learned potentials made this structure. NEP89 quenched the two films, and PET-MAD relaxed them, and then, with every mass set to 25 u, melted the middle of the stack at 5000 K, held it at 3200 K for 4.5 ps, cooled it to 1400 K in 9 ps and then to 100 K, and relaxed it. r²SCAN in our DFT code at 500 eV (PAW, Γ point, dipole correction) then relaxed it for up to 12 steps, towards 0.12 eV/Å. Atoms tagged 0 stayed where the potentials put them, and those tagged 2 moved as one body. The undoped stacks' and crystalline oxides' values were calculated beforehand in our DFT code, with the same PAW files. A threshold shift is the vacuum step of a blank, which is the same stack with a layer of HfO₂, less this stack's. The learned potential is poor for open 4f shells, so it melted La in place of Pr, and only the DFT relaxation tells the two apart. There Pr is trivalent, with its 4f electrons held in the core, so their levels are left out of the gap. The blank's layer has as many cations as this one. What HSE06 adds to the blank is taken from a blank with eight. No cell was tested for whether bonds still join the silica to the hafnia.", "check_against_measurements": "At this dose the method failed its check. With La, Al and Y, mean shifts from the blank were 0.165 V off, where predicting no shift gives 0.166, though the three came out in the measured order. From the stack with no layer, which wasn't the check's zero, they were 0.05 V off. The measured values were interpolated or scaled from other doses, and the other elements and quantities are unchecked at this one. No measured shift was compared for Pr. Measured with Ti alone, in other stacks: about +0.25 V for 1 nm of its oxide (Maeng et al., Applied Physics Letters 96, 082905, 2010).", "limits": "There is no silicon channel, gate metal or fixed charge, and the layer was put at the interface by hand. The potentials have no explicit long-range electrostatics. PET-MAD's energies favour large dipoles more than r²SCAN's do, so it probably exaggerates differences between layers. The slab's free faces can set its gap. The melt's height is fixed by an assumed volume for each oxide, which the added thickness mostly repeats.", "note": "This is one small glass. Its step scatters from glass to glass by 0.6 to 1.2 V, depending on the layer, so only the mean of many is a prediction. A state's shares are as our DFT code divides it among the atoms, and another division would give other shares.", "caution": "Some of these results are doubtful; see the notes after them.", "zero_of_the_shifts": "The blank only adds HfO₂ to HfO₂, which should shift nothing, yet its vacuum step lies 0.21 ± 0.05 V from that of the stack with no layer, for an unknown cause. So the zero of these shifts is unsure by about that much, and those from the blank were mostly more negative than the measured ones.", "threshold_shift_of_all_cells_V": {"mean": -0.266, "standard_error": 0.067, "cells": 128, "mean_from_the_stack_with_no_layer": -0.053}, "r2SCAN": {"vacuum_step_hafnia_less_silica_eV": -2.283, "slab_gap_eV": 3.833, "highest_filled_state_shares": {"Si": 0.03, "O": 0.96, "Hf": 0.0, "Ti": 0.0, "Pr": 0.01}, "lowest_empty_state_shares": {"Si": 0.02, "O": 0.25, "Hf": 0.09, "Ti": 0.63, "Pr": 0.0}, "threshold_shift_V": 0.843, "largest_force_left_eV_per_angstrom": 0.596, "dopants": {"Pr": {"effective_coordination_number": 5.4, "oxygen_bond_angstrom": 2.386, "share_of_its_oxygens_on_Si": 0.55, "share_of_its_oxygens_on_Hf": 0.55}, "Ti": {"effective_coordination_number": 3.5, "oxygen_bond_angstrom": 1.797, "share_of_its_oxygens_on_Si": 0.75, "share_of_its_oxygens_on_Hf": 0.25}}, "Si_O_Si_bridges": 39, "oxygens_on_one_Si": 18, "O_O_bonds": 0}, "structure_from_the_learned_potentials": {"cell_angstrom": [10.5, 10.5, 28.0], "elements": "Si Si Si O O Si O Si O O O O O Si O Si O Si O O O Si O O Si O O O O O Si Si Si O Si Si O Si O O O O Si O Si O O O O O Si Si O O O Si Si O O O Si O O Si O O O O O O O O O O Hf O Hf Hf Hf O O Hf O O O O O O Hf Hf O Hf Hf O O Hf Hf O O Hf Hf Hf O O O Hf O Hf O Hf Hf O O O O O Hf O O Hf O O O O O O O O O O Hf O O O O O Hf O O Hf O O O Hf O O O Ti O Ti O Pr O Pr O", "tags": "01111111100001010101110111110010001100111110011111000000000100001001011121112222112112211221212212122121211122121112112211112121121122212122222111111111111", "positions_angstrom": [[6.223, 4.49, 6.602], [5.372, 4.486, 9.288], [8.639, 4.23, 13.064], [3.996, 2.433, 12.488], [7.576, 4.897, 14.113], [2.623, 5.319, 9.682], [1.17, 4.853, 9.185], [1.04, 4.722, 17.632], [6.416, 8.741, 16.91], [4.187, 0.811, 5.951], [7.568, 8.087, 6.053], [6.368, 3.982, 8.13], [7.666, 4.291, 5.854], [2.354, 4.902, 14.894], [9.73, 7.758, 7.534], [3.587, 0.953, 11.984], [4.166, 2.169, 8.145], [8.987, 2.297, 11.023], [9.373, 4.705, 7.788], [7.99, 3.177, 11.989], [2.024, 0.914, 12.443], [2.83, 7.651, 15.489], [4.89, 8.663, 6.406], [1.899, 3.743, 13.899], [9.295, 6.996, 11.611], [6.087, 5.74, 9.966], [8.008, 7.288, 10.675], [8.257, 1.487, 9.816], [3.679, 10.112, 8.245], [10.27, 10.38, 7.262], [7.453, 0.117, 9.469], [9.988, 9.17, 8.275], [6.169, 7.696, 6.862], [6.127, 0.39, 8.426], [6.516, 7.267, 10.015], [4.278, 3.842, 11.774], [9.416, 6.224, 5.504], [9.2, 7.764, 5.999], [9.802, 3.426, 10.182], [2.991, 4.654, 11.143], [2.63, 6.455, 14.373], [9.267, 5.484, 12.218], [1.461, 8.056, 10.118], [8.571, 9.499, 8.952], [10.389, 3.931, 8.801], [6.882, 10.219, 10.925], [9.716, 3.416, 13.938], [5.222, 3.442, 10.505], [2.525, 6.935, 9.654], [0.105, 7.29, 10.69], [9.216, 4.729, 6.158], [3.746, 9.859, 6.625], [6.428, 7.874, 8.485], [5.076, 3.48, 5.996], [2.205, 9.547, 6.084], [0.645, 10.102, 5.928], [0.906, 2.618, 6.259], [0.977, 9.071, 8.896], [0.717, 1.18, 5.456], [3.891, 4.918, 8.733], [3.995, 2.358, 6.525], [5.842, 6.102, 6.563], [2.51, 2.918, 6.133], [4.596, 0.791, 8.908], [4.093, 0.84, 10.432], [0.59, 2.769, 7.879], [10.373, 3.712, 5.582], [2.064, 8.88, 11.342], [10.183, 8.895, 5.233], [2.412, 3.93, 18.01], [4.411, 10.31, 12.767], [4.98, 4.728, 12.911], [9.749, 4.655, 20.945], [6.322, 0.763, 17.065], [7.852, 4.809, 17.409], [3.51, 1.281, 16.789], [1.0, 0.52, 21.238], [6.249, 8.428, 22.335], [2.745, 3.181, 22.337], [6.249, 9.902, 20.945], [10.209, 3.796, 17.794], [9.68, 2.039, 18.653], [6.249, 1.929, 20.752], [0.915, 5.968, 18.746], [6.215, 3.945, 16.403], [4.497, 1.885, 22.71], [0.999, 1.89, 22.71], [4.546, 0.771, 19.137], [6.211, 1.999, 18.629], [9.749, 3.183, 22.337], [2.75, 9.905, 20.951], [9.589, 7.319, 18.414], [6.246, 3.18, 22.336], [5.685, 6.461, 14.932], [0.999, 7.138, 22.71], [9.752, 8.432, 22.339], [4.506, 9.99, 16.954], [2.749, 1.932, 20.752], [3.964, 8.797, 15.408], [4.499, 0.518, 21.236], [4.497, 5.766, 21.23], [7.928, 9.995, 17.474], [6.252, 7.178, 20.748], [4.346, 6.148, 19.121], [7.995, 1.885, 22.708], [0.69, 9.917, 16.684], [6.223, 6.054, 17.461], [2.97, 1.988, 18.51], [8.0, 7.135, 22.704], [0.998, 5.771, 21.234], [6.154, 7.565, 18.695], [0.995, 4.332, 22.763], [7.878, 3.17, 18.581], [2.549, 9.569, 17.546], [0.681, 8.541, 18.531], [4.497, 4.326, 22.758], [0.707, 2.141, 13.571], [9.582, 0.777, 17.132], [9.755, 1.934, 20.753], [2.75, 8.43, 22.337], [4.513, 8.699, 18.665], [4.715, 3.324, 18.639], [9.997, 1.482, 12.009], [7.983, 0.731, 19.147], [7.997, 4.327, 22.759], [8.112, 5.912, 19.134], [9.751, 9.904, 20.95], [3.809, 4.483, 15.555], [5.511, 7.968, 11.074], [6.248, 4.652, 20.945], [2.646, 7.809, 18.669], [0.687, 0.601, 14.912], [4.5, 7.133, 22.703], [2.748, 7.182, 20.75], [9.76, 7.184, 20.751], [3.069, 6.837, 16.938], [7.998, 5.767, 21.232], [8.012, 8.542, 18.906], [2.746, 4.654, 20.948], [7.999, 0.516, 21.237], [4.501, 9.575, 22.762], [7.998, 9.576, 22.762], [1.001, 9.58, 22.767], [4.49, 4.91, 17.441], [1.378, 8.446, 15.394], [9.089, 6.22, 16.759], [1.209, 5.086, 16.07], [5.704, 4.808, 14.582], [6.825, 9.008, 13.613], [5.878, 9.372, 12.182], [9.383, 8.816, 16.606], [7.816, 7.457, 14.81], [9.405, 7.957, 12.928], [0.876, 9.31, 13.094], [1.067, 1.217, 18.898]]}, "structure_after_r2SCAN": {"cell_angstrom": [10.5, 10.5, 28.0], "elements": "Si Si Si O O Si O Si O O O O O Si O Si O Si O O O Si O O Si O O O O O Si Si Si O Si Si O Si O O O O Si O Si O O O O O Si Si O O O Si Si O O O Si O O Si O O O O O O O O O O Hf O Hf Hf Hf O O Hf O O O O O O Hf Hf O Hf Hf O O Hf Hf O O Hf Hf Hf O O O Hf O Hf O Hf Hf O O O O O Hf O O Hf O O O O O O O O O O Hf O O O O O Hf O O Hf O O O Hf O O O Ti O Ti O Pr O Pr O", "tags": "01111111100001010101110111110010001100111110011111000000000100001001011121112222112112211221212212122121211122121112112211112121121122212122222111111111111", "positions_angstrom": [[6.223, 4.49, 6.602], [5.291, 4.492, 9.2], [8.451, 4.248, 13.122], [4.034, 2.514, 12.473], [7.408, 4.699, 14.349], [2.62, 5.332, 9.575], [1.161, 4.871, 9.133], [0.608, 4.9, 16.969], [6.041, 8.856, 16.257], [4.187, 0.811, 5.951], [7.568, 8.087, 6.053], [6.368, 3.982, 8.13], [7.666, 4.291, 5.854], [2.092, 5.271, 14.348], [9.73, 7.758, 7.534], [3.628, 1.03, 11.958], [4.166, 2.169, 8.145], [8.885, 2.394, 10.944], [9.373, 4.705, 7.788], [7.884, 3.245, 11.95], [2.023, 1.074, 12.217], [2.379, 7.976, 14.913], [4.89, 8.663, 6.406], [1.798, 4.066, 13.363], [9.278, 6.91, 11.35], [5.764, 5.826, 9.94], [8.113, 6.925, 10.268], [8.27, 1.589, 9.676], [3.679, 10.112, 8.245], [10.27, 10.38, 7.262], [7.471, 0.177, 9.421], [9.988, 9.17, 8.275], [6.169, 7.696, 6.862], [6.127, 0.39, 8.426], [6.534, 7.225, 9.975], [4.282, 3.845, 11.632], [9.416, 6.224, 5.504], [9.2, 7.764, 5.999], [9.772, 3.548, 10.221], [2.999, 4.634, 11.012], [2.272, 6.79, 13.783], [8.928, 5.68, 12.44], [1.453, 7.996, 10.092], [8.571, 9.499, 8.952], [10.389, 3.931, 8.801], [6.947, 10.427, 10.926], [9.666, 3.501, 13.832], [5.216, 3.406, 10.387], [2.594, 6.955, 9.603], [0.169, 7.018, 10.55], [9.216, 4.729, 6.158], [3.746, 9.859, 6.625], [6.428, 7.874, 8.485], [5.076, 3.48, 5.996], [2.205, 9.547, 6.084], [0.645, 10.102, 5.928], [0.906, 2.618, 6.259], [0.977, 9.071, 8.896], [0.717, 1.18, 5.456], [3.82, 4.853, 8.576], [3.995, 2.358, 6.525], [5.842, 6.102, 6.563], [2.51, 2.918, 6.133], [4.596, 0.791, 8.908], [4.113, 0.862, 10.422], [0.59, 2.769, 7.879], [10.373, 3.712, 5.582], [1.889, 8.855, 11.356], [10.183, 8.895, 5.233], [1.962, 4.032, 17.301], [4.498, 10.449, 12.763], [5.079, 4.815, 12.629], [9.328, 4.821, 20.23], [5.946, 0.932, 16.358], [7.506, 4.905, 16.732], [3.298, 1.601, 16.087], [0.578, 0.686, 20.523], [5.827, 8.595, 21.62], [2.323, 3.348, 21.622], [5.827, 10.068, 20.231], [9.782, 3.947, 17.046], [9.222, 2.213, 17.955], [5.827, 2.096, 20.037], [0.458, 6.071, 18.132], [5.68, 3.749, 16.323], [4.075, 2.052, 21.995], [0.577, 2.056, 21.995], [4.18, 0.906, 18.412], [5.775, 2.297, 17.834], [9.327, 3.35, 21.622], [2.328, 10.071, 20.236], [9.229, 7.544, 17.816], [5.824, 3.347, 21.622], [5.773, 6.862, 14.038], [0.577, 7.304, 21.996], [9.33, 8.599, 21.624], [4.197, 10.224, 16.323], [2.328, 2.099, 20.037], [3.57, 9.04, 14.846], [4.077, 0.685, 20.522], [4.075, 5.933, 20.516], [7.505, 10.157, 16.773], [5.83, 7.345, 20.033], [4.031, 6.32, 18.426], [7.573, 2.052, 21.993], [0.315, 10.198, 16.258], [5.79, 6.127, 16.518], [2.551, 2.048, 17.814], [7.578, 7.302, 21.989], [0.576, 5.938, 20.519], [5.824, 7.625, 17.893], [0.573, 4.499, 22.049], [7.521, 3.396, 18.061], [2.227, 9.971, 17.04], [0.348, 8.756, 17.959], [4.076, 4.493, 22.043], [0.727, 2.386, 13.29], [9.121, 0.973, 16.427], [9.333, 2.101, 20.039], [2.328, 8.597, 21.622], [4.217, 8.864, 18.003], [4.124, 3.422, 18.325], [9.918, 1.537, 11.89], [7.543, 0.927, 18.426], [7.575, 4.494, 22.045], [7.573, 6.134, 18.4], [9.33, 10.071, 20.235], [3.582, 4.96, 15.02], [5.919, 8.042, 11.231], [5.826, 4.818, 20.23], [2.327, 8.135, 18.065], [0.602, 0.925, 14.633], [4.078, 7.3, 21.989], [2.326, 7.348, 20.035], [9.338, 7.35, 20.036], [2.532, 7.178, 16.357], [7.576, 5.933, 20.518], [7.602, 8.726, 18.245], [2.324, 4.821, 20.234], [7.577, 0.683, 20.522], [4.079, 9.742, 22.047], [7.576, 9.743, 22.048], [0.579, 9.747, 22.052], [4.046, 4.907, 17.015], [0.944, 8.775, 14.829], [8.803, 6.378, 16.204], [0.872, 5.359, 15.444], [5.471, 5.221, 14.286], [7.107, 9.586, 13.655], [6.041, 9.574, 12.254], [9.064, 8.97, 16.072], [7.958, 7.553, 14.301], [9.237, 8.135, 12.395], [0.397, 9.765, 12.657], [0.594, 1.3, 18.151]]}, "notes_on_the_results": {"known_limit": "Where our DFT code holds a lanthanide's 4f shell in the core, it uses pslibrary's PAW files with an added f projector. That projector was set by agreement with VASP, so a repeat in VASP isn't wholly independent. "}, "run_times": ["melt and quench of 2 cells with the learned potential PET-MAD, 64 runs (155 atoms): 2,982 to 7,378 s each on 4 vCPUs (AMD EPYC, Intel Xeon).", "r²SCAN relaxation in our DFT code, 128 runs (155 atoms): 131 to 1,157 s each on 16 vCPUs (AMD EPYC, Intel Xeon).", "HSE06 single point in our DFT code, 4 runs (155 atoms): 582 to 663 s each on 16 vCPUs (AMD EPYC)."]}